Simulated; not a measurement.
{"formula": "Li2Ba2CeO5", "space_group": "C2/m", "property": "relaxed structure and formation energy", "method": {"name": "r²SCAN", "program": "dft", "known_error": "On oxides and halides in our tests, it missed measured formation enthalpies by 0.07 eV per atom and volumes by 1% on average. Its competing phases and elements may have used any of our builds. Put on one zero, their energies agreed within 0.13 meV per atom in nine of ten, but about one magnetic run in fifty ended in another state."}, "notes": ["A learned potential took the relaxation's first steps, and DFT finished it. No distortion of lower symmetry was looked for, except any that an order of spins or orbitals brings, so the crystal may be unstable against one.", "The hull is built from a list of measured and predicted phases of these elements, in the same method. Most of those were relaxed by a learned potential and then loosely by DFT, which in a few left the potential's cell as it was.", "A label such as O1 counts that element's sites, in the structure's order.", "The formation energy is relative to bcc Li, bcc Ba, fcc Ce and O₂ molecules.", "Our list of phases has no other structure of this formula, so none was compared.", "The gap in r²SCAN is typically 20 to 30% too narrow, by our tests."], "values": {"formation_energy_eV_per_atom": -2.868, "energy_above_hull_meV_per_atom": 1, "cohesive_energy_eV_per_atom": 5.41, "band_gap_eV": 2.4, "gap_is_direct": false, "least_direct_gap_eV": 2.53, "density_g_per_cm3": 5.61, "volume_Å3_per_atom": 15.05, "magnetic_order": "none", "dimensions_of_bonding": 3, "is_polar": false, "nearest_neighbours_Å": {"Li–O": 1.84, "Ce–O": 2.18, "Ba–O": 2.65}, "neighbours": {"Li": "4 O (1 at 1.84, 1 at 2.03 and 2 at 2.07 Å) [LiO₄, with angles of 98, 107, 114 and 121°]", "Ba": "8 O at 2.65 to 3.06 Å [1 more O at 3.65 Å]", "Ce": "6 O (2 at 2.18 and 4 at 2.32 Å) [CeO₆ octahedron, angles 78 to 102°]", "O1": "2 Li at 1.84 Å (180° apart) and 4 Ba at 2.65 Å", "O2": "2 Li at 2.07 Å, 1 Ce at 2.18 Å and 3 Ba (2 at 2.84 and 1 at 3.06 Å)", "O3": "1 Li at 2.03 Å, 2 Ce at 2.32 Å and 3 Ba (1 at 2.95 and 2 at 3.01 Å)"}, "shortest_distances_of_other_pairs_Å": {"Li–Ce": 2.96, "Li–Ba": 3.2, "Li–Li": 3.61, "Ba–Ba": 3.61, "Ce–Ce": 3.61, "Ba–Ce": 3.79}, "lowest_mixture_of_other_formulas": [{"formula": "Ba2CeO4", "space_group": "Pbam", "share_of_atoms": 0.7, "formation_energy_eV_per_atom": -3.248, "structure_is_by_analogy": true}, {"formula": "Li2O", "space_group": "Fm-3m", "share_of_atoms": 0.3, "formation_energy_eV_per_atom": -1.982, "structure_is_from": "the Materials Project"}], "energy_above_that_mixture_meV_per_atom": 1}, "structure": {"cell": {"a": 11.68, "b": 3.605, "c": 8.012, "beta": 116.83}, "sites": [["Li", "4i", 0.4412, 0, 0.6779], ["Ba", "4i", 0.1744, 0, 0.7003], ["Ce", "2a", 0, 0, 0], ["O", "2d", 0, 0.5, 0.5], ["O", "4i", 0.1368, 0, 0.2962], ["O", "4i", 0.403, 0, 0.0675]], "relaxed_in": "r²SCAN", "before_relaxation": {"source": "a calculated one, made by putting other elements into a structure from the Materials Project or the Crystallography Open Database and relaxing it with the learned potential PET-OMat", "space_group": "C2/m", "cell": {"a": 11.774, "b": 3.638, "c": 8.102, "beta": 116.44}, "sites": [["Li", "4i", 0.4419, 0, 0.6795], ["Ba", "4i", 0.1748, 0, 0.7006], ["Ce", "2a", 0, 0, 0], ["O", "2d", 0, 0.5, 0.5], ["O", "4i", 0.1354, 0, 0.2933], ["O", "4i", 0.4041, 0, 0.0678]]}}, "notes_on_the_results": {"notes": ["Through its 4 O, Li shares edges with 5 Ba and 2 Ce, and corners with 3 Li (Li–O–Li 121 to 180°) and 3 Ba. Through its 8 O, Ba shares faces with 2 Ba, edges with 5 Li, 5 Ba and 3 Ce, and corners with 3 Li, 2 Ba and 3 Ce. Through its 6 O, Ce shares edges with 4 Li, 6 Ba and 2 Ce, and corners with 6 Ba.", "No moments survive from a start with parallel spins.", "The band gap is indirect, from the zone-boundary point k = (0.5, 0.5, −0.5) to the zone-boundary point k = (1, 0, −0.5). The least direct gap lies at Γ. Here k is in the reciprocal axes of the conventional cell."]}, "run_times": {"relaxation_and_ground_state": ["r²SCAN single point, 2 runs (10 atoms): 9 s (81 k-points, spin-polarised) and 9 s (240 k-points) on 4 vCPUs (AMD EPYC).", "r²SCAN relaxation (10 atoms, 81 k-points, 7 steps): 9 s on 4 vCPUs (AMD EPYC).", "r²SCAN single point with band energies (10 atoms, 81 k-points, bands at 133 k-points): 12 s on 16 vCPUs (Intel Xeon).", "r²SCAN single point with band energies, 2 runs (10 atoms, 81 k-points): 8 s (bands at 17 k-points) and 15 s (bands at 73 k-points) on 4 vCPUs (Intel Xeon).", "Together these used 6.5 vCPU-minutes."]}}